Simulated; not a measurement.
{"formula": "BaMgSbF", "space_group": "P4/nmm", "property": "electronic permittivity and Born charges", "method": {"name": "HSE06 perturbation theory, with the ions held, on the structure from r²SCAN+rVV10", "program": "dft", "known_error": "In our tests of HSE06 on 19 crystals without moments, the electronic permittivity was typically 2% from the measured one, and at worst 35% too low."}, "notes": ["The indices and the reflectance, at normal incidence, hold well below the gap and above the vibrations, and the polarisability is by Clausius and Mossotti's relation. A single permittivity is a mean over directions, and the single index and the reflectance follow from the mean electronic permittivity. The principal indices are listed lowest first, and the birefringence is their spread.", "Tensors have x along a and y in the plane of a and b, and a Born tensor is that of the atom at its site's listed position, with a row for each direction of the field.", "The structure's stability wasn't tested in HSE06.", "The values leave out spin–orbit coupling.", "The remaining notes are on the crystal's structure and ground state.", "The gap in r²SCAN+rVV10 is typically 20 to 30% too narrow, by our tests.", "With spin–orbit coupling a gap in r²SCAN+rVV10 is usually too narrow, so it needn't be nearer the real one than the gap without."], "structure": {"origin_choice": 2, "cell": {"a": 4.596, "c": 9.705}, "sites": [["Ba", "2c", 0.25, 0.25, 0.3616], ["Mg", "2a", 0.75, 0.25, 0], ["Sb", "2c", 0.25, 0.25, 0.8225], ["F", "2b", 0.75, 0.25, 0.5]], "relaxed_in": "r²SCAN+rVV10", "starting_structure": "a calculated one, made by putting other elements into a structure from the Materials Project or the Crystallography Open Database and relaxing it with the learned potential PET-OMat"}, "values": {"electronic_permittivity": 6.32, "refractive_index": 2.51, "principal_refractive_indices": [2.228, 2.644, 2.644], "birefringence": 0.416, "reflectance_below_the_gap": 0.185, "electronic_polarisability_Å3_per_formula_unit": 15.6, "electronic_permittivity_tensor": [[6.99, 0, 0], [0, 6.99, 0], [0, 0, 4.96]], "born_charges_e": [{"site": "Ba", "mean": 3.1, "tensor": [[2.84, 0, 0], [0, 2.84, 0], [0, 0, 3.62]]}, {"site": "Mg", "mean": 1.33, "tensor": [[1.72, 0, 0], [0, 1.72, 0], [0, 0, 0.57]]}, {"site": "Sb", "mean": -2.53, "tensor": [[-2.98, 0, 0], [0, -2.98, 0], [0, 0, -1.62]]}, {"site": "F", "mean": -1.91, "tensor": [[-1.58, 0, 0], [0, -1.58, 0], [0, 0, -2.56]]}]}, "ground_state": {"method": "r²SCAN+rVV10", "program": "dft", "energy_above_hull_meV_per_atom": 0, "magnetic_order": "none"}, "run_times": {"this_property": ["HSE06 single point (8 atoms, 32 k-points): 11 s on 16 vCPUs (Intel Xeon).", "HSE06 DFPT permittivity and Born charges with their ground state (8 atoms, 32 k-points, 864-point k-mesh for the field's response in a reduced basis, 1,176-point k-mesh for the sum of the electric susceptibility, 18-point k-mesh for the exact exchange in that response): 12 min on 32 vCPUs (Intel Xeon).", "Together these used 6.2 vCPU-hours."]}}